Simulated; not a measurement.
{"formula": "LaIrI", "space_group": "P-3m1", "property": "Bader charges", "method": {"name": "r²SCAN+rVV10, with Bader's analysis of the density", "program": "our DFT code", "known_error": "In our tests on over 100 crystals, our DFT code's and VASP's mean charges of an element differed by 0.01 e in the median, and by about 0.3 e at most, in perchlorates, where our DFT code's match a calculation with all the electrons."}, "notes": ["A Bader charge is not an oxidation state: in a salt it's usually smaller, and in an alloy it also counts how the atoms share the space.", "Our own script averages the atoms' charges, and gives any maximum of the density on a bond between two like atoms of a non-metal or metalloid to those atoms.", "Electrons between the atoms, as in an electride, count as an atom's unless the density has a maximum there.", "The values leave out spin–orbit coupling."], "values": {"mean_charges_e": {"La": 1.7, "Ir": -1.03, "I": -0.67}, "mean_basin_volumes_Å3": {"La": 22.1, "Ir": 24.1, "I": 48.9}}, "structure": {"cell": {"a": 4.368, "c": 11.534}, "sites": [["La", "2c", 0, 0, 0.1652], ["Ir", "2d", "1/3", "2/3", 0.0029], ["I", "2d", "1/3", "2/3", 0.6463]], "relaxed_in": "r²SCAN+rVV10", "starting_structure": "a calculated one from the Alexandria database"}, "ground_state": {"method": "r²SCAN+rVV10", "program": "our DFT code", "energy_above_hull_meV_per_atom": 0, "magnetic_order": "none"}, "run_times": {"this_property": ["Our DFT code, r²SCAN+rVV10 single point with Bader charges (6 atoms, 605 k-points): 34 s on 4 vCPUs (Intel Xeon)."]}}